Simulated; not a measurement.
{"formula": "K2MoO2S2", "space_group": "C2/c", "property": "band gap", "method": {"name": "HSE06, without phonons or spin–orbit coupling, but for the values that name the coupling", "program": "dft", "known_error": "In our tests on 25 oxides of early transition metals to which it gave 2 to 4 eV, HSE06 missed the measured gap, mostly an edge of absorption, by 0.4 eV on average, and was usually too wide."}, "notes": ["HSE06's band edges were sought on its k-mesh, at points where the ground state's bands lie at or near their edges, and where its own levels pointed to a narrower gap. So a place that symmetry doesn't fix is usually taken from those bands, and is only rough.", "Coordinates of k are in the reciprocal axes of the conventional cell."], "structure": {"cell": {"a": 10.937, "b": 7.058, "c": 9.467, "beta": 120.68}, "sites": [["K", "8f", 0.2066, 0.0541, 0.3345], ["Mo", "4e", 0, 0.5731, 0.25], ["O", "8f", 0.1537, 0.4344, 0.3295], ["S", "8f", 0.0168, 0.24, 0.9475]], "relaxed_in": "r²SCAN+rVV10", "starting_structure": "a calculated one from the Materials Project"}, "values": {"band_gap_eV": 2.79, "gap_type": "indirect", "valence_top_at": "zone-boundary point k = (1, 0, 0)", "conduction_bottom_at": "near k = (0, 0.52, 0)", "least_direct_gap_eV": 3.06, "least_direct_gap_at": "near k = (0, 0.78, 0)", "band_gap_with_spin_orbit_eV": 2.79}, "ground_state": {"method": "r²SCAN+rVV10", "program": "dft", "energy_above_hull_meV_per_atom": 0, "band_gap_eV": 2.19, "magnetic_order": "none"}, "notes_on_the_results": {"notes": ["Spin–orbit coupling doesn't change the gap in r²SCAN on this structure, and so is taken not to change HSE06's."]}, "run_times": {"this_property": ["HSE06 single point with band energies (14 atoms, 45 k-points, bands at 10 k-points): 22 s on 16 vCPUs (Intel Xeon).", "r²SCAN single point (14 atoms, 45 k-points): 10 s on 4 vCPUs (AMD EPYC).", "r²SCAN single point (14 atoms, 144 k-points): 8 s on 16 vCPUs (AMD EPYC).", "r²SCAN single point with band energies, 2 runs (14 atoms, 45 k-points): 8 s (bands at 97 k-points) and 10 s (bands at 85 k-points) on 16 vCPUs (AMD EPYC).", "r²SCAN single point with band energies (14 atoms, 45 k-points, bands at 19 k-points): 15 s on 4 vCPUs (AMD EPYC).", "r²SCAN+SOC single point with band energies (14 atoms, 45 k-points, with a search for the band edges over many further k-points): 16 s on 16 vCPUs (AMD EPYC).", "Together these used 19 vCPU-minutes.", "Of these, the runs added for a study of the band edges with spin–orbit coupling (methods run: r²SCAN, r²SCAN+SOC) used 13 vCPU-minutes.", "A calculation may also rest on runs that weren't added for it."]}}